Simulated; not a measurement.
{"formula": "K2Co(NO2)2Cl2", "space_group": "P-1", "property": "Bader charges", "method": {"name": "r²SCAN+U (U = 2.3 eV on Co), with Bader's analysis of the density", "program": "our DFT code", "known_error": "In our tests on over 100 crystals, our DFT code's and VASP's mean charges of an element differed by 0.01 e in the median, and by about 0.3 e at most, in perchlorates, where our DFT code's match a calculation with all the electrons."}, "notes": ["A Bader charge is not an oxidation state: in a salt it's usually smaller, and in an alloy it also counts how the atoms share the space.", "Our own script averages the atoms' charges, and gives any maximum of the density on a bond between two like atoms of a non-metal or metalloid to those atoms.", "The remaining notes are on the crystal's structure and ground state.", "In our tests on oxides, the gap in r²SCAN with a U missed measured ones by 0.5 eV on average, and was about as often too wide as too narrow.", "r²SCAN+U can choose the wrong magnetic order, or give one to a crystal that really has none."], "caution": "The crystal's structure or ground state is in some doubt; see the notes after the results.", "values": {"mean_charges_e": {"K": 0.88, "Co": 1.38, "N": 0.46, "Cl": -0.76, "O": -0.63}, "mean_basin_volumes_Å3": {"K": 20.5, "Co": 9.9, "N": 8.8, "Cl": 32.5, "O": 15.3}}, "structure": {"cell": {"a": 4.124, "b": 7.25, "c": 8.18, "alpha": 59.51, "beta": 82.29, "gamma": 76.44}, "sites": [["K", "2i", 0.3857, 0.298, 0.3933], ["Co", "1a", 0, 0, 0], ["N", "2i", 0.3042, 0.2456, 0.8464], ["Cl", "2i", -0.0195, 0.9558, 0.7288], ["O", "2i", 0.1954, 0.4074, 0.6949], ["O", "2i", 0.5703, 0.2514, 0.9013]], "relaxed_in": "r²SCAN+U (U = 2.3 eV on Co)", "starting_structure": "a calculated one from the Alexandria database"}, "ground_state": {"method": "r²SCAN+U", "program": "our DFT code", "energy_above_hull_meV_per_atom": 134, "magnetic_order": "antiferromagnetic"}, "notes_on_the_results": {"notes": ["The basins leave out 5% of the cell, where the density is under 0.001 electrons per bohr³.", "The remaining notes are on the crystal's structure and ground state.", "The crystal's relaxation moved far from the starting structure."]}, "run_times": {"this_property": ["Our DFT code, r²SCAN+U single point with Bader charges (22 atoms, 120 k-points, spin-polarised): 71 s on 16 vCPUs (Intel Xeon)."]}}